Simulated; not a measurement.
{"formula": "YP5O14", "space_group": "C2/c", "property": "large polarons", "method": {"name": "r²SCAN, by Fröhlich's model and Feynman's solution of it, from the band masses, the Born charges and the vibrations at Γ", "program": "dft", "known_error": "In our tests on six simple semiconductors and halides, the electrons' coupling lay within 20% of the value that follows from measurements in five (listed by Devreese, arXiv:cond-mat/0004497) and was half of it in CuCl (whose measured phonon we took from memory), and holes, edges of d or f bands and compounds of Pb, Bi or Po weren't tested."}, "notes": ["Masses are in electron masses, at the polar phonons' energy from each band edge, and α is the Fröhlich coupling. The model leaves out short-range forces, which can trap a carrier whatever its α.", "Here k is in the reciprocal vectors of the cell that is given.", "The remaining notes are on the crystal's structure and ground state.", "The gap in r²SCAN is typically 20 to 30% too narrow, by our tests."], "structure": {"cell": {"a": 12.919, "b": 12.791, "c": 12.467, "beta": 91.43}, "sites": [["Y", "4e", 0, 0.0201, 0.25], ["Y", "4e", 0, 0.4684, 0.25], ["P", "8f", 0.0239, 0.3486, 0.5336], ["P", "8f", 0.146, 0.034, 0.9996], ["P", "8f", 0.1488, 0.1683, 0.6029], ["P", "8f", 0.1779, 0.2483, 0.2605], ["P", "8f", 0.1823, 0.3632, 0.8906], ["O", "8f", 0.0239, 0.3983, 0.4273], ["O", "8f", 0.0602, 0.4028, 0.6327], ["O", "8f", 0.0769, 0.0655, 0.087], ["O", "8f", 0.0855, 0.2393, 0.5223], ["O", "8f", 0.0899, 0.1287, 0.693], ["O", "8f", 0.0918, 0.3019, 0.9437], ["O", "8f", 0.113, 0.038, 0.8863], ["O", "8f", 0.1161, 0.1549, 0.2844], ["O", "8f", 0.1291, 0.3491, 0.2322], ["O", "8f", 0.1527, 0.4516, 0.8219], ["O", "8f", 0.1935, 0.0822, 0.5273], ["O", "8f", 0.2419, 0.2731, 0.8348], ["O", "8f", 0.2441, 0.2375, 0.636], ["O", "8f", 0.2496, 0.3966, 0.9916]], "relaxed_in": "r²SCAN", "starting_structure": "a calculated one from the Materials Project"}, "values": {"electron_frohlich_coupling": 2.35, "electron_polaron_binding_meV": 179, "electron_polaron_mass_m_e": 0.91, "hole_frohlich_coupling": 7.63, "hole_polaron_binding_meV": null, "hole_polaron_mass_m_e": null, "mean_longitudinal_polar_phonon_meV": 74}, "ground_state": {"method": "r²SCAN", "program": "dft", "energy_above_hull_meV_per_atom": 0, "magnetic_order": "none"}, "notes_on_the_results": {"notes": ["ε∞ is 2.56 and ε₀ is 5.81, and 1/ε∞ − 1/ε₀, as a mean over directions, is 0.219. The longitudinal polar modes that screen most lie between 28 and 168 meV. One mean stands for them only roughly.", "Electrons, at Γ: the conductivity mass is 0.57, and α uses ⟨√m⟩² = 0.56. Summed over the polar modes, α is 2.35, and with a mean phonon of 74 meV the length √(ħ/2mω) is 9.6 Å. The polaron is bound by 179 meV, and its mass is 0.91.", "Holes, at the zone-boundary point k = (1, 0, 0): the conductivity mass is 9.5, and α uses ⟨√m⟩² = 6.0. Summed over the polar modes, α is 7.63, and with a mean phonon of 75 meV the length √(ħ/2mω) is 2.9 Å. The polaron is bound by 678 meV, and its mass is 270. With the band's anisotropy, the coupling adds to the polaron's mass, to first order, as α = 8.50 would in a round band. By direction and band, the masses run from about 3.2 to 10 or more, so one mass stands for them only roughly. The polaron's binding and mass count as no value, since so strongly coupled a carrier may well trap itself and hop, which a large polaron's model doesn't describe. Many carriers would lie further from the edge than the band was followed, so the conductivity mass and the polaron's mass are rough.", "Each band within 0.12 eV of an edge is calculated out to 0.4 Å⁻¹ from it, and interpolated smoothly between the calculated directions. The conductivity mass is from the carriers' mean squared speed in those bands, by Boltzmann's weights. Their kT is set to two fifths of the phonons' energy, so that a parabolic band's current would be carried at that energy.", "For the coupling and the range of masses, a band is taken as a parabola in each direction, which understates α and the polaron's mass where it flattens further out. Where it doesn't reach the phonons' energy, the parabola is fitted where it comes nearest to that, and is rough. In the coupling, a split-off band counts by its Boltzmann factor at 300 K, or is left out if it's over 0.04 eV away and flat in some direction. A polaron's mass is the conductivity mass times the factor that Feynman's whole solution gives for the ellipsoid that best fits its band."]}, "run_times": {"this_property": ["r²SCAN DFPT Γ-point phonons, permittivity and Born charges with their ground state (80 atoms, 12 k-points, further k-points of its own for the field's response): 7.9 min on 16 vCPUs (AMD EPYC).", "r²SCAN single point with band energies, 2 runs (80 atoms, 12 k-points, bands at 105 k-points): 1.9 min each on 16 vCPUs (Intel Xeon).", "Together these used 3.1 vCPU-hours."]}}